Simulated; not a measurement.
{"formula": "Ba6PdSe5", "space_group": "C2/m", "property": "lattice thermal conductivity", "of": {"temperature_K": 600}, "method": {"name": "the phonons' Boltzmann equation with three-phonon, four-phonon and isotope scattering, and wave-like tunnelling between branches, on forces from r²SCAN+rVV10", "program": "The DFT code, phono3py 4.13 and FourPhonon 1.3, with our own scripts for the force constants", "known_error": "In our test of r²SCAN near 300 K on 44 crystals that are bonded in three dimensions, it lay typically 13% above single crystals' measured values and 50% above polycrystals', and one in ten was off by a factor of 2."}, "notes": ["The crystal is taken as perfectly ordered, and any mixing of its elements on one kind of site, as in a solid solution, would usually lower the conductivity, and greatly if their masses differ widely.", "The conductivity is a mean over directions, for the perfect lattice as it is at 0 K, whether or not that survives to this temperature.", "The force constants were fitted to the forces in 118 randomly displaced supercells, with Born charges found by perturbation theory with r²SCAN.", "The strongest bonds set the cubic forces' share, which says little of a loosely held atom.", "The carriers' medians are weighted by the heat that each mode carries, and that of the free path needn't be the product of the other two. These medians follow whichever modes still carry the heat, so more scattering can raise them.", "Branches are counted from the lowest at each wavevector.", "The phonons' mesh has 810 wavevectors, and a listed mode's share of the heat is that of all its equivalent wavevectors together. The modes nearest Γ also stand for the longer waves that the mesh misses, so their shares, and those of the lowest frequencies, depend on the mesh. The four-phonon rates are sampled at random, so the lifetime and share of a mode that is scattered mostly that way can be far off.", "Tunnelling between branches is in the conductivity, and is left out of the shares of the heat and of the medians.", "This cell is nearly made up of copies of a smaller one, whose branches it folds together, so tunnelling's share isn't settled. In our test, on structures that a learned potential relaxed and with its forces, practically pure MgO, Si and AlN in cells of 16 to 64 atoms got 11 to 25% less conductivity than in their own cells, and up to 22% of it counted as tunnelling, against under 1%.", "An element's sites are numbered in the order in which the structure lists them.", "Wavevectors q are in the reciprocal axes of the conventional cell. After ≡ comes the shortest equivalent one.", "The remaining notes are on the crystal's structure and ground state.", "The gap in r²SCAN+rVV10 is typically 20 to 30% too narrow, by our tests."], "structure": {"cell": {"a": 8.066, "b": 13.97, "c": 8.066, "beta": 109.47}, "sites": [["Ba", "4i", 0.2478, 0, 0.7514], ["Ba", "8j", 0.2482, 0.1654, 0.2485], ["Pd", "2a", 0, 0, 0], ["Se", "2d", 0, 0.5, 0.5], ["Se", "4g", 0, 0.3335, 0], ["Se", "4h", 0, 0.1678, 0.5]], "relaxed_in": "r²SCAN+rVV10", "starting_structure": "a calculated one from the Alexandria database"}, "values": {"conductivity_W_per_m_K": 2.2, "conductivity_by_axis_W_per_m_K": {"a": 2.3, "b": 2.1, "c": 2.2}, "principal_conductivities_W_per_m_K": [2.1, 2.1, 2.3], "isotopically_pure_conductivity_W_per_m_K": 2.2, "conductivity_in_100_nm_grains_W_per_m_K": 1.7, "conductivity_by_axis_within_one_100_nm_grain_W_per_m_K": {"a": 1.8, "b": 1.6, "c": 1.8}, "frequency_below_which_heat_is_carried_in_100_nm_grains_cm-1": {"50%": 48, "90%": 92}, "percent_of_heat_by_the_lowest_three_branches_in_100_nm_grains": 56, "lattice_thermal_diffusivity_mm2_per_s": 1.9, "isochoric_heat_capacity_MJ_per_m3_K": 1.15, "heat_carriers": {"median_free_path_nm": 16, "median_speed_km_per_s": 1.7, "median_lifetime_ps": 9.1, "percent_of_heat_capacity_that_carries_half_the_heat": 3.1}, "frequency_below_which_heat_is_carried_cm-1": {"50%": 41, "90%": 89}, "percent_of_heat_by_frequency_cm-1": {"0 to 10": 4, "10 to 20": 16, "20 to 30": 12, "30 to 40": 16, "40 to 50": 14, "50 to 60": 14, "60 to 70": 7, "70 to 80": 2, "80 to 90": 5, "90 to 100": 5, "over 100": 4}, "percent_of_heat_by_branch": {"1": 30, "2": 18, "3": 17, "4": 4, "5": 4, "6": 4, "7 to 36": 23}, "modes_that_carry_the_most_heat": [{"branch": 3, "at": "q = (0, 0, 1/9)", "equivalent_wavevectors": 2, "frequency_cm-1": 16, "speed_km_per_s": 3.4, "lifetime_ps": 80, "percent_of_heat": 1.9}, {"branch": 3, "at": "q = (1/9, 0, 0)", "equivalent_wavevectors": 2, "frequency_cm-1": 16, "speed_km_per_s": 3.4, "lifetime_ps": 77, "percent_of_heat": 1.9}, {"branch": 1, "at": "q = (0, 1/5, 1/9)", "equivalent_wavevectors": 4, "frequency_cm-1": 12, "speed_km_per_s": 1.8, "lifetime_ps": 120, "percent_of_heat": 1.4}, {"branch": 1, "at": "q = (0, 1/5, 0)", "equivalent_wavevectors": 2, "frequency_cm-1": 8, "speed_km_per_s": 1.7, "lifetime_ps": 210, "percent_of_heat": 1.4}, {"branch": 1, "at": "q = (1/9, 1/5, 0)", "equivalent_wavevectors": 4, "frequency_cm-1": 12, "speed_km_per_s": 1.8, "lifetime_ps": 110, "percent_of_heat": 1.3}, {"branch": 1, "at": "q = (1/9, 0, −1/9)", "equivalent_wavevectors": 2, "frequency_cm-1": 10, "speed_km_per_s": 1.7, "lifetime_ps": 190, "percent_of_heat": 1.2}, {"branch": 2, "at": "q = (1/9, 0, −1/9)", "equivalent_wavevectors": 2, "frequency_cm-1": 10, "speed_km_per_s": 1.7, "lifetime_ps": 190, "percent_of_heat": 1.2}, {"branch": 3, "at": "q = (0, 1/5, 0)", "equivalent_wavevectors": 2, "frequency_cm-1": 17, "speed_km_per_s": 3.5, "lifetime_ps": 34, "percent_of_heat": 0.9}], "heat_capacity_weighted_anharmonic_linewidth_percent_of_frequency": 2.7, "that_linewidth_without_four_phonon_scattering_percent": 1.1, "cubic_forces_at_classical_thermal_displacements_percent_of_harmonic": 29, "four_phonon_percent_of_heat_carrying_phonons_scattering": 19, "tunnelling_percent_of_conductivity": null}, "ground_state": {"method": "r²SCAN+rVV10", "program": "dft", "energy_above_hull_meV_per_atom": 41, "magnetic_order": "none"}, "notes_on_the_results": {"notes": ["The direction of the lowest principal value lies along b.", "The conductivity would be 31% higher without four-phonon scattering, and 1% higher in the relaxation-time approximation.", "Our own correction for the longest sound waves, which phono3py's mesh samples poorly, gives 6% of the conductivity.", "The grains' walls are taken to scatter every phonon. The conductivity in grains includes 0.22 W/(m K) of tunnelling, which was calculated again with the walls' scattering added to the modes' widths. The values by axis within one grain include tunnelling.", "Tunnelling isn't calculated again for the mean values without four-phonon scattering and with one isotope of each element, but is held at 0.22 W/(m K).", "By the fitted force constants, the lowest optical mode at Γ is 64 cm⁻¹, with 63% of its kinetic energy on Pd and 30% on Ba (16% on Ba1 and 14% on Ba2); and the lowest mode of the waves that double the cell, at the zone-boundary point q = (1, 0, 0) ≡ (0, 1, 0), is 39 cm⁻¹, with 60% of its kinetic energy on Ba (42% on Ba1 and 18% on Ba2), 21% on Pd and 19% on Se (10% on Se1). Under 40 cm⁻¹ the fit can be off by tens of cm⁻¹, and can hide a weak instability. A mode can be low because its atoms are heavy, so these shares needn't show which atom is held most loosely.", "A separate calculation of its harmonic spectrum, by frozen waves, found no imaginary mode at its own wavevectors."]}, "run_times": {"this_property": ["Drawing of randomly displaced supercells: 2 s on 4 vCPUs (AMD EPYC).", "r²SCAN+rVV10 single point, 122 runs: from 8 s (36 atoms, 4 k-points) to 53 s (60 atoms, 12 k-points) on 16 vCPUs (AMD EPYC), summing to 37 min.", "r²SCAN DFPT permittivity and Born charges with their ground state (12 atoms, 32 k-points, further k-points of its own for the field's response): 56 s on 16 vCPUs (AMD EPYC).", "phono3py and FourPhonon, phonon Boltzmann transport with three-phonon scattering and randomly sampled four-phonon processes, after a fit of force constants to given forces (12 atoms, 810 three-phonon q-points): 5.5 min on 16 vCPUs (AMD EPYC).", "Together these used 12 vCPU-hours."]}}